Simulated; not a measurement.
{"formula": "Ca2Cu5Zn4", "space_group": "Fmmm", "property": "relaxed structure and formation energy", "method": {"name": "r²SCAN", "program": "dft", "known_error": "On alloys and other crystals with few anions or none in our tests, it missed measured formation enthalpies by 0.05 eV per atom and volumes by 1.5% on average. Its competing phases and elements may have used any of our builds. Put on one zero, their energies agreed within 0.13 meV per atom in nine of ten, but about one magnetic run in fifty ended in another state."}, "notes": ["A learned potential took the relaxation's first steps, and DFT finished it. No distortion of lower symmetry was looked for, except any that an order of spins or orbitals brings, so the crystal may be unstable against one.", "The hull is built from a list of measured and predicted phases of these elements, in the same method. Most of those were relaxed by a learned potential and then loosely by DFT, which in a few left the potential's cell as it was.", "In our tests the cohesive energies of 22 transition metals missed by 0.4 eV per atom on average, and a compound carries its elements' errors in proportion.", "The states at the Fermi level are averaged over about 0.1 eV.", "A label such as Cu1 counts that element's sites, in the structure's order.", "The formation energy is relative to fcc Ca, fcc Cu and hcp Zn.", "Our list of phases has no other structure of this formula, so none was compared."], "values": {"formation_energy_eV_per_atom": -0.163, "energy_above_hull_meV_per_atom": 48, "cohesive_energy_eV_per_atom": 2.85, "band_gap_eV": 0.0, "states_at_fermi_level_per_eV_per_atom": 0.41, "unenhanced_sommerfeld_coefficient_mJ_per_K2_per_mol_of_atoms": 0.97, "density_g_per_cm3": 5.97, "volume_Å3_per_atom": 16.66, "magnetic_order": "none", "dimensions_of_bonding": 3, "is_polar": false, "nearest_neighbours_Å": {"Cu–Zn": 2.44, "Ca–Zn": 3.01}, "neighbours": {"Ca": "6 Zn (4 at 3.01 and 2 at 3.05 Å) and 10 Cu (4 at 3.14, 4 at 3.35 and 2 at 3.38 Å)", "Cu1": "4 Zn at 2.44 Å, 4 Cu at 2.60 Å and 4 Ca at 3.38 Å [distorted icosahedron]", "Cu2": "4 Zn at 2.51 Å, 4 Cu (2 at 2.60 and 2 at 2.64 Å) and 4 Ca at 3.35 Å [distorted icosahedron]", "Cu3": "4 Zn at 2.44 Å, 2 Cu at 2.64 Å and 4 Ca at 3.14 Å", "Zn": "5 Cu (3 at 2.44 and 2 at 2.51 Å), 1 Zn at 2.87 Å and 3 Ca (2 at 3.01 and 1 at 3.05 Å)"}, "lowest_mixture_of_other_formulas": [{"formula": "Ca2Cu5Zn5", "space_group": "Pmmm", "share_of_atoms": 0.455, "formation_energy_eV_per_atom": -0.22, "structure_is_from": "Alexandria"}, {"formula": "Ca2Cu7Zn3", "space_group": "P2/m", "share_of_atoms": 0.455, "formation_energy_eV_per_atom": -0.181, "structure_is_by_analogy": true}, {"formula": "CaZn2", "space_group": "Imma", "share_of_atoms": 0.091, "formation_energy_eV_per_atom": -0.318, "structure_is_from": "the Materials Project"}], "energy_above_that_mixture_meV_per_atom": 48}, "structure": {"cell": {"a": 5.283, "b": 8.974, "c": 15.463}, "sites": [["Ca", "8i", 0, 0, 0.3637], ["Cu", "4a", 0, 0, 0], ["Cu", "8e", 0.25, 0.25, 0], ["Cu", "8f", 0.25, 0.25, 0.25], ["Zn", "16m", 0, 0.1602, 0.1278]], "relaxed_in": "r²SCAN", "before_relaxation": {"source": "a calculated one from the Alexandria database", "space_group": "Fmmm", "cell": {"a": 5.4, "b": 9.098, "c": 15.572}, "sites": [["Ca", "8i", 0, 0, 0.3668], ["Cu", "4a", 0, 0, 0], ["Cu", "8e", 0.25, 0.25, 0], ["Cu", "8f", 0.25, 0.25, 0.25], ["Zn", "16m", 0, 0.1584, 0.1286]]}}, "notes_on_the_results": {"notes": ["No lower state came from starting with parallel spins."]}, "run_times": {"relaxation_and_ground_state": ["The learned potential PET-MAD, first guess at the structure, which DFT may not use (11 atoms): 9 s on 4 vCPUs (AMD EPYC).", "r²SCAN single point, 5 runs (11 atoms): from 20 s (192 k-points, light settings) to 66 s (480 k-points) on 4 vCPUs (Intel Xeon), summing to 3.1 min.", "r²SCAN relaxation (11 atoms, 245 k-points, 5 steps): 10 s on 16 vCPUs (Intel Xeon).", "r²SCAN single point with band energies (11 atoms, 288 k-points, bands at 188 k-points): 11 s on 16 vCPUs (AMD EPYC).", "Together these used 19 vCPU-minutes."]}}